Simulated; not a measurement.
{"title": "Co-reactant's ligand exchange, on α-cristobalite SiO₂(101) with 4.9 single silanols per nm²: first Fe(iPr-amd)₂ binds at O–H and loses iPr-amd as HiPr-amd; and in this step N₂H₄ replaces the grafted group's iPr-amd with NHNH₂, releasing HiPr-amd", "sort": "co-reactant's ligand exchange", "process": "Steps of this sort occur in a co-reactant's half-cycle of atomic layer deposition. These molecules and this surface are one of many combinations that were calculated for comparison, and need not be a working process.", "equation": "O–Fe(iPr-amd)* + N₂H₄ → O–Fe(NHNH₂)* + HiPr-amd", "notation": "A star marks what is bound to the surface. The atoms before a grafted atom count the surface's hydrogens that its ligands have taken, and it may be bonded to more. iPr-amd is N,N'-diisopropylacetamidinato.", "surface": "α-cristobalite SiO₂(101) with 4.9 single silanols per nm², carrying the product of O–H* + Fe(iPr-amd)₂ → O–Fe(iPr-amd)* + HiPr-amd. Its Fe atom is bonded to one O and one OH of the face's own", "molecules": ["Fe(iPr-amd)₂, bis(N,N'-diisopropylacetamidinato)iron", "N₂H₄, hydrazine", "HiPr-amd, N,N'-diisopropylacetamidine"], "series": [{"series": "on α-cristobalite SiO₂(101) with 4.9 single silanols per nm²: first M(iPr-amd)₂ binds at O–H and loses iPr-amd as HiPr-amd; and in this step N₂H₄ replaces the grafted group's iPr-amd with NHNH₂, releasing HiPr-amd", "what_changes": "the central atom M", "here": "Fe"}, {"series": "on α-cristobalite SiO₂(101) with 4.9 single silanols per nm²: first FeL₂ binds at O–H and loses L as HL; and in this step N₂H₄ replaces the grafted group's L with NHNH₂, releasing HL", "what_changes": "the ligand L", "here": "iPr-amd"}, {"series": "on α-cristobalite SiO₂(101) with 4.9 single silanols per nm²: first Fe(iPr-amd)₂ binds at O–H and loses iPr-amd as HiPr-amd; and in this step HY replaces the grafted group's iPr-amd with Y, releasing HiPr-amd", "what_changes": "the molecule HY", "here": "N₂H₄"}], "method": {"slab": "The slab was cut from the bulk crystal, with two sheets of tetrahedra. Its lowest layers are held at the bulk's places, and their cut bonds are capped with H. Its top was annealed with the learned potential PET-MAD-S 1.6, and r²SCAN+rVV10 then chose among several forms. The cell has r²SCAN+rVV10's own lattice constants. For this record DFT relaxed all but the 40 held atoms of the slab's 139 (FeSi₃₂C₈H₃₂N₂O₆₄), in a periodic cell of 12.86 by 12.86 Å at 99° (1.63 nm²) that is 25 Å high.", "dft": "Plane-wave PAW DFT in our DFT code, with a cutoff of 540 eV (around which the plane waves fade out), the Γ point alone, Gaussian smearing of 0.01 eV and a dipole correction. Each gas is one molecule in a box, at the same cutoff. Structures were converged on r²SCAN+rVV10's own forces, to 0.03 eV/Å unless a doubt says otherwise, by our optimiser, in which a learned potential only chooses the next point. Each energy is then a single point with a search for lower electronic states, magnetic ones included. The values in HSE06-D3(BJ), rev-vdW-DF2, RPBE and ωB97M-V are such single points on r²SCAN+rVV10's structures, and not those methods' own minima or saddles. RPBE has no dispersion term, so can put a state that dispersion binds, as it does a large adsorbed molecule, far too high.", "search": "Paths were searched with the potential PET-MAD (PET-MAD-S 1.6, learned from r²SCAN without spin), with D3(BJ) added. From 6 choices of reacting atoms it relaxed 336 poses with the bonds half made, tried to climb from 49 of them to saddles, and drove the bonds from 30 other starts, and found 33 paths, repeats included. The choices were of these sorts: at the grafted Fe, with the molecule's hydrogen going straight to the iPr-amd; at the grafted Fe, with the molecule's proton passed on by an OH bonded to one Si; at the grafted Fe, with the molecule's proton passed on by an OH bonded to one Fe and one Si. A second learned potential made 165 further searches for saddles and relaxed 200 poses of the adsorbed gas. 6 of the lowest paths were then tried in DFT. A path, or another reaction altogether, may exist. For the product, DFT also began from a like step's form, with this step's elements put in and relaxed on a learned potential.", "zero_point_terms": "They are harmonic, from the vibrations of 18 atoms at and around the reacting bonds, with all the others held. Each is for r²SCAN+rVV10's own states, and needn't suit a method whose value is between others. None is given for a value whose free molecule isn't wholly among those atoms.", "warnings": "The optimiser's points go through the program's interface for dynamics, which can warn of a trajectory's energy whenever the search jumps to an unrelated structure. A real change of electronic state at a given structure shows against its single point, and is then listed as a doubt."}, "known_errors": ["This sort of step missed our check against measurements. Against 4 measured apparent activation energies, of silanes with silica's OH and of water with Al–CH₃, with zero-point terms added, r²SCAN+rVV10 was off by 0.27 eV on average (31% of their mean size), and too low in 2. On the same structures the error was 0.26 eV (30%) in HSE06-D3(BJ), 0.28 eV (33%) in rev-vdW-DF2, 0.48 eV (56%) in RPBE. Of 5 differences over 0.3 eV between those cases, r²SCAN+rVV10 had the right sign in 3, and was off by 0.45 eV (55%) on average. One reference was measured in supercritical CO₂, and one is our slope through two measured rates. No barrier of a metal precursor, or on a nitride, was checked. As a rough test of energies, one molecule's ligand exchanges in r²SCAN+rVV10 released this share of a whole cycle's measured heat, which includes the film's condensation: 72% for Al₂O₃.", "In 97 random steps of this kind, searched with one potential, a second search with twice the tries found a path more than 0.1 eV lower, or one with no barrier, in 16, where barriers averaged 0.9 eV. Three slower ones hadn't ended, and neither search can find a mechanism that wasn't among its routes.", "On our structures, mostly of non-metals, VASP's single points repeated 133 of r²SCAN+rVV10's barriers to 0.008 eV on average (1% of their mean size), and 159 reaction energies to 0.012 eV (1%). A finer k-mesh moved such values by under 0.01 eV on average (under 1%), and by 0.17 eV at most.", "Energies are electronic ones, extrapolated to no smearing, with no zero-point, thermal or entropy terms and no spin–orbit coupling. They hold for this slab and coverage, and the slab's size wasn't varied for this case."], "reacting_bonds": {"where_the_product's_search_began": "at the grafted Fe, with the molecule's proton passed on by an OH bonded to one Fe and one Si", "bonds_to_form": ["Fe112–N140", "H142–O104", "H108–N116"], "bonds_to_break": ["N140–H142", "O104–H108"], "bonds_free_to_break_or_stay": ["Fe112–N116", "Fe112–N119"]}, "outcome": "No path for this step was found, so the barrier is unknown. One search ended thus: “The search hadn't ended after 540 DFT calculations.” The surface after the step is the product that the potential put first, relaxed by DFT. The lowest product found is another.", "values": [{"quantity": "barrier", "definition": "No path was found.", "eV": null}, {"quantity": "adsorption energy", "definition": "The energy of the adsorbed complex less that of the reactants apart. It's negative where the gas binds, before it reacts. Only places near the reacting sites were searched.", "eV": {"r²SCAN+rVV10": -1.15, "HSE06-D3(BJ)": -1.1, "rev-vdW-DF2": -1.03, "RPBE": -0.53, "ωB97M-V": -1.09}, "agreement": "The slab's 4 methods with dispersion agree on the sign, and span 0.12 eV, or 10% of r²SCAN+rVV10's value. RPBE, without dispersion, has the same sign as r²SCAN+rVV10.", "zero_point_term_to_add_eV": {"r²SCAN+rVV10": 0.08}}, {"quantity": "reaction energy", "definition": "The energy of the products apart less that of the reactants apart. It's negative where the step releases energy.", "eV": {"r²SCAN+rVV10": 1.52, "HSE06-D3(BJ)": 2.11, "rev-vdW-DF2": 1.07, "RPBE": 0.68, "ωB97M-V": 2.04}, "agreement": "The slab's 4 methods with dispersion agree on the sign, and span 1.04 eV, or 68% of r²SCAN+rVV10's value. RPBE, without dispersion, has the same sign as r²SCAN+rVV10."}, {"quantity": "reaction energy to the lowest product found", "definition": "The same equation's energy, to the lowest product found, which DFT relaxed from a form that this or a like step had reached. This case's series take this value. In it O98 is bonded to Si74 and Fe112; O104 is bonded to H108, Si81 and Fe112; Fe112 is bonded to O98, N140, N141 and O104; N140 is bonded to H143, N141 and Fe112; N141 is bonded to H144, H145, N140 and Fe112. Its total moment in r²SCAN+rVV10 is 4.0 μB, unlike that of the surface after the step.", "eV": {"r²SCAN+rVV10": 0.69, "HSE06-D3(BJ)": 0.8, "rev-vdW-DF2": 0.62, "RPBE": 0.02, "ωB97M-V": 0.82}, "agreement": "The slab's 4 methods with dispersion agree on the sign, and span 0.20 eV, or 29% of r²SCAN+rVV10's value."}], "states": {"about": "All of these are r²SCAN+rVV10's, unless a key names another method. An atom's number is its place in the cell, and a bonded neighbour is any atom within about 1.3 times the sum of the covalent radii, which at a saddle can be a mere contact. Energies count from the surface before the step, with any arriving gas far away. Stiff vibrations are the harmonic ones above 1300 cm⁻¹, of the atoms around the reacting bonds alone. Atoms' moments are Hirshfeld's. A slab's gap and edges are those of the whole thin slab at its k-points, surface states and underside included, so they aren't the material's own. Where a molecule has no bound empty level, its LUMO is a state of its box. The dipole is the whole cell's, and is positive where its positive end is on top.", "in_order": [{"state": "the surface before the step", "is": "a minimum", "lengths_Å": {"H108–N116": 4.02, "O104–H108": 0.97, "Fe112–N116": 2.13, "Fe112–N119": 2.01}, "stiff_vibrations_per_cm": [1306, 1322, 1364, 1468, 1479, 2960, 3026, 3720], "bonded_neighbours_Å": {"O104": "H108 0.97, Si81 1.66, Fe112 2.26", "H108": "O104 0.97", "Fe112": "O98 1.85, O104 2.26, N119 2.01, N116 2.13", "N116": "C117 1.34, C114 1.47, Fe112 2.13", "N119": "C117 1.33, C120 1.45, Fe112 2.01"}, "bader_charges_e": {"O104": -1.45, "H108": 0.63, "Fe112": 1.35, "N116": -1.3, "N119": -1.32}, "moments_muB": {"cell": 4.0, "Fe112": 3.58, "O98": 0.13}, "gap_eV": {"r²SCAN+rVV10": 1.52, "HSE06-D3(BJ)": 3.97}, "band_edges_from_the_vacuum_eV": {"r²SCAN+rVV10": {"highest_filled": -3.65, "lowest_empty": -2.14}, "HSE06-D3(BJ)": {"highest_filled": -5.05, "lowest_empty": -1.09}}, "dipole_e_Å": 0.49}, {"state": "the arriving gas", "is": "a molecule of N₂H₄", "lengths_Å": {"N140–H142": 1.02}, "stiff_vibrations_per_cm": [1304, 1337, 1673, 1687, 3441, 3454, 3547, 3553], "bonded_neighbours_Å": {"N140": "H143 1.01, H142 1.02, N141 1.43", "H142": "N140 1.02"}, "bader_charges_e": {"N140": -0.69, "H142": 0.33}, "homo_lumo_gap_eV": {"r²SCAN+rVV10": 5.77, "HSE06-D3(BJ)": 6.32}}, {"state": "the adsorbed complex", "is": "a minimum off the path, the lowest that was found with the gas whole, which may lie at another site", "energy_eV": -1.15, "lengths_Å": {"N140–H142": 1.02, "N140–Fe112": 2.17, "N141–H108": 1.86}, "bonded_neighbours_Å": {"H108": "O104 0.98", "Fe112": "O98 1.87, N116 2.10, N119 2.14, N140 2.17", "N140": "H143 1.02, H142 1.02, N141 1.44, Fe112 2.17", "N141": "H145 1.02, H144 1.02, N140 1.44", "H142": "N140 1.02"}, "bader_charges_e": {"H108": 0.64, "Fe112": 1.39, "N140": -0.74, "N141": -0.74, "H142": 0.38, "sum over the atoms from the gas": 0.09}, "moments_muB": {"cell": 4.0, "Fe112": 3.57, "O98": 0.13}, "gap_eV": {"r²SCAN+rVV10": 1.64, "HSE06-D3(BJ)": 3.45}, "dipole_e_Å": 0.99}, {"state": "the surface after the step", "is": "a minimum", "lengths_Å": {"Fe112–N140": 1.84, "H142–O104": 0.97, "N140–H142": 3.95}, "stiff_vibrations_per_cm": [1398, 1627, 3393, 3432, 3532, 3698], "bonded_neighbours_Å": {"O104": "H142 0.97, Si81 1.63", "Fe112": "N140 1.84, N141 1.94, O98 1.85, O78 2.21", "N140": "H143 1.02, N141 1.42, Fe112 1.84", "H142": "O104 0.97"}, "bader_charges_e": {"O104": -1.47, "Fe112": 1.07, "N140": -0.65, "H142": 0.64}, "moments_muB": {"cell": 2.0, "Fe112": 1.93}, "gap_eV": {"r²SCAN+rVV10": 1.61, "HSE06-D3(BJ)": 3.71}, "band_edges_from_the_vacuum_eV": {"r²SCAN+rVV10": {"highest_filled": -3.69, "lowest_empty": -2.08}, "HSE06-D3(BJ)": {"highest_filled": -5.09, "lowest_empty": -1.38}}, "dipole_e_Å": 0.06, "other_bonds_since_the_reactants": "O78–Fe112 and Fe112–N141 formed"}, {"state": "the leaving gas", "is": "a molecule of C₈H₁₈N₂", "lengths_Å": {"H108–N116": 1.01}, "stiff_vibrations_per_cm": [1349, 1366, 1512, 1670, 2943, 3056, 3605], "bonded_neighbours_Å": {"H108": "N116 1.01", "N116": "H108 1.01, C117 1.37, C114 1.46", "N119": "C117 1.28, C120 1.45"}, "bader_charges_e": {"H108": 0.38, "N116": -1.21, "N119": -1.26}, "homo_lumo_gap_eV": {"r²SCAN+rVV10": 4.92, "HSE06-D3(BJ)": 5.2}}]}, "structures": {"about": "Positions in Å of the reacting groups and the atoms that hold them, with the vacuum along +z. The slab is periodic in its plane, so two bonded atoms may be printed a cell apart. The minima and saddles are r²SCAN+rVV10's.", "the surface before the step": "O78 3.68 13.15 12.39; Si81 5.00 12.29 12.71; O98 1.47 11.21 13.86; O104 4.66 11.57 14.16; H108 4.85 10.62 14.22; Fe112 2.62 12.12 14.99; C113 5.69 14.57 15.92; C114 4.34 15.01 15.38; C115 4.01 16.45 15.77; N116 3.27 14.03 15.66; C117 2.79 13.74 16.87; C118 2.94 14.60 18.09; N119 2.13 12.58 16.87; C120 1.26 12.11 17.94; C121 -0.06 12.87 17.93; C122 1.04 10.62 17.73; H123 6.48 15.24 15.55; H124 5.72 14.61 17.01; H125 5.93 13.55 15.61; H126 4.41 15.00 14.28; H127 2.99 16.72 15.49; H128 4.13 16.63 16.84; H129 4.69 17.13 15.25; H130 2.34 15.50 17.98; H131 2.62 14.07 18.99; H132 3.98 14.91 18.22; H133 1.75 12.26 18.91; H134 -0.73 12.50 18.72; H135 -0.56 12.73 16.96; H136 0.09 13.94 18.07; H137 0.57 10.44 16.76; H138 1.99 10.08 17.76; H139 0.39 10.21 18.51", "the surface after the step": "O78 3.58 12.92 12.51; Si81 5.05 12.22 12.72; O98 1.38 11.35 13.81; O104 4.97 11.47 14.17; Fe112 2.72 12.43 14.49; N140 2.48 12.78 16.27; N141 3.55 13.60 15.80; H142 4.92 10.50 14.17; H143 1.70 13.39 16.54; H144 3.41 14.60 15.82; H145 4.43 13.33 16.21"}, "run_times": ["search for the lowest product with the learned potential PET-MAD and D3(BJ), 2 runs (145 to 167 atoms): 941 to 1,051 s each on 16 vCPUs (AMD EPYC).", "first guesses at the step's saddles with the learned potential PET-MAD and D3(BJ), 3 runs (145 to 167 atoms): 616 to 909 s each on 16 vCPUs (AMD EPYC).", "relaxations with a learned potential, and not DFT, 4 runs (117 to 145 atoms): 31 to 54 s each on one shared H100.", "checks of the proposed structures with the learned potential PET-MAD and D3(BJ), 4 runs (145 to 167 atoms): 217 to 1,104 s each on 8 vCPUs (AMD EPYC, Intel Xeon).", "r²SCAN+rVV10 relaxation in our DFT code, with the learned potential PET-MAD choosing the steps, 39 runs (112 to 145 atoms): 32 to 2,326 s each on 16 vCPUs (AMD EPYC, AMD EPYC 9755, Intel Xeon).", "r²SCAN+rVV10 single point in our DFT code, with a search for lower electronic states, 39 runs (112 to 145 atoms): 43 to 1,017 s each on 16 vCPUs (AMD EPYC, AMD EPYC 9755, Intel Xeon, Intel Xeon 6975P-C, Intel Xeon Platinum 8259CL, Intel Xeon Platinum 8488C).", "r²SCAN+rVV10 relaxation of a molecule in our DFT code, with the learned potential PET-MAD choosing the steps (55 atoms): 1,123 s on 16 vCPUs (Intel Xeon).", "r²SCAN+rVV10 single point of a molecule in our DFT code, with a search for lower electronic states (55 atoms): 119 s on 16 vCPUs (AMD EPYC).", "search for the step's paths with the learned potential PET-MAD and D3(BJ), 2 runs (145 atoms): 11,855 to 16,745 s each on 16 vCPUs (AMD EPYC).", "searches for saddles and their ends with a learned potential, and not DFT, 6 runs (145 atoms): 20 to 774 s each on one shared H100.", "turning groups about their bonds, with no energies, 2 runs: 4 s each on 4 vCPUs (AMD EPYC, Intel Xeon).", "r²SCAN+rVV10 relaxation of a molecule in our DFT code, with the learned potential PET-MAD choosing the steps, 3 runs (6 to 28 atoms): 19 to 98 s each on 8 vCPUs (AMD EPYC, Intel Xeon).", "r²SCAN+rVV10 single point of a molecule in our DFT code, with a search for lower electronic states, 3 runs (6 to 28 atoms): 15 to 476 s each on 8 vCPUs (AMD EPYC, Intel Xeon).", "r²SCAN+rVV10 search for saddles and their ends in our DFT code, with the learned potential PET-MAD choosing the steps, 2 runs (145 atoms): 21,151 to 31,888 s each on 16 vCPUs (AMD EPYC, Intel Xeon).", "rev-vdW-DF2 single point in our DFT code, with a search for lower electronic states, 8 runs (117 to 145 atoms): 103 to 453 s each on 16 vCPUs (AMD EPYC 9755, Intel Xeon, Intel Xeon 6975P-C, Intel Xeon Platinum 8488C).", "RPBE single point in our DFT code, with a search for lower electronic states, 8 runs (117 to 145 atoms): 91 to 227 s each on 16 vCPUs (AMD EPYC, AMD EPYC 9755, Intel Xeon).", "HSE06-D3(BJ) single point in our DFT code, with a search for lower electronic states, 8 runs (117 to 145 atoms): 23 to 52 s each on one H100.", "ωB97M-V single point in our DFT code, with a search for lower electronic states, 8 runs (117 to 145 atoms): 57 to 108 s each on one H100.", "rev-vdW-DF2 single point of a molecule in our DFT code, with a search for lower electronic states, 2 runs (6 to 28 atoms): 17 to 50 s each on 8 vCPUs (AMD EPYC, Intel Xeon).", "RPBE single point of a molecule in our DFT code, with a search for lower electronic states, 2 runs (6 to 28 atoms): 12 to 24 s each on 8 vCPUs (AMD EPYC, Intel Xeon).", "HSE06-D3(BJ) single point of a molecule in our DFT code, with a search for lower electronic states (6 atoms): 21 s on 8 vCPUs (AMD EPYC).", "ωB97M-V single point of a molecule in our DFT code, with a search for lower electronic states (6 atoms): 62 s on 8 vCPUs (AMD EPYC).", "HSE06-D3(BJ) single point of a molecule in our DFT code, with a search for lower electronic states (28 atoms): 11 s on one H100.", "ωB97M-V single point of a molecule in our DFT code, with a search for lower electronic states (28 atoms): 17 s on one H100.", "r²SCAN+rVV10 force constants by finite differences in our DFT code, 6 runs (117 to 145 atoms): 2,131 to 3,489 s each on 16 vCPUs (AMD EPYC 9755, Intel Xeon, Intel Xeon Platinum 8488C).", "r²SCAN+rVV10 force constants by finite differences in our DFT code, 2 runs (6 to 28 atoms): 100 to 609 s each on 8 vCPUs (AMD EPYC, Intel Xeon)."]}